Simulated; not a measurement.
{"material": "amorphous SiO₂/largely crystalline HfO₂ with an oxide layer of 50% Ra and 50% Th", "family": "dipole layers between amorphous silica and largely crystalline hafnia", "design": {"dopant": "Ra", "codopant": "Th", "share": 50}, "added_cations_1e14_per_cm2": {"Ra": 3.63, "Th": 3.63}, "method": "Learned potentials made this structure. NEP89 quenched the two films, and PET-MAD relaxed them, and then, with every mass set to 25 u, melted the middle of the stack at 5000 K, held it at 3200 K for 4.5 ps, cooled it to 1400 K in 9 ps and then to 100 K, and relaxed it. r²SCAN at 500 eV (PAW, Γ point, dipole correction) then relaxed it for up to 12 steps, towards 0.12 eV/Å. Atoms tagged 0 stayed where the potentials put them, and those tagged 2 moved as one body. The undoped stacks' and crystalline oxides' values were calculated beforehand in the DFT code, with the same PAW files. A threshold shift is the vacuum step of a blank, which is the same stack with a layer of HfO₂, less this stack's.", "check_against_measurements": "This method missed its check: for six elements, differences between mean shifts were 0.32 V off, where 0.25 was allowed and predicting no change gives 0.44. That supports a large change's direction, and not its size. The other quantities are unchecked. No measured shift was compared for Ra. No measured shift was compared for Th.", "limits": "There is no silicon channel, gate metal or fixed charge, and the layer was put at the interface by hand. The potentials have no explicit long-range electrostatics. PET-MAD's energies favour large dipoles more than r²SCAN's do, so it probably exaggerates differences between layers. The slab's free faces can set its gap. The melt's height is fixed by an assumed volume for each oxide, which the added thickness mostly repeats.", "note": "This is one small glass. Its step scatters from glass to glass by 0.6 to 1.2 V, depending on the layer, so only the mean of many is a prediction. A state's shares are as the DFT code divides it among the atoms, and another division would give other shares.", "zero_of_the_shifts": "The blank only adds HfO₂ to HfO₂, which should shift nothing, yet its vacuum step lies 0.26 ± 0.05 V from that of the stack with no layer, for an unknown cause. So the zero of these shifts is unsure by about that much, and those from the blank were mostly more negative than the measured ones.", "threshold_shift_of_all_cells_V": {"mean": -0.759, "standard_error": 0.076, "cells": 128, "mean_from_the_stack_with_no_layer": -0.494}, "r2SCAN": {"vacuum_step_hafnia_less_silica_eV": 0.839, "slab_gap_eV": 3.255, "highest_filled_state_shares": {"O": 0.95, "Si": 0.0, "Hf": 0.05, "Th": 0.0, "Ra": 0.0}, "lowest_empty_state_shares": {"O": 0.58, "Si": 0.16, "Hf": 0.0, "Th": 0.26, "Ra": 0.0}, "threshold_shift_V": -1.386, "largest_force_left_eV_per_angstrom": 0.321, "dopants": {"Ra": {"effective_coordination_number": 6.8, "oxygen_bond_angstrom": 2.82, "share_of_its_oxygens_on_Si": 0.17, "share_of_its_oxygens_on_Hf": 0.78}, "Th": {"effective_coordination_number": 4.63, "oxygen_bond_angstrom": 2.26, "share_of_its_oxygens_on_Si": 0.56, "share_of_its_oxygens_on_Hf": 0.38}}, "Si_O_Si_bridges": 42, "oxygens_on_one_Si": 12, "O_O_bonds": 0}, "structure_from_the_learned_potentials": {"cell_angstrom": [10.5, 10.5, 30.0], "elements": "O O Si Si O O O O O Si O O O Si Si Si O O Si O Si O O Si O Si O Si O O O O O O O Si Si O Si O Si Si Si O O O Si Si O Si O O O O Si O O Si O O O O O O Si O O O O O Si O Hf O O O O Hf Hf Hf O O O O O Hf O Hf O Hf O O O O Hf Hf O O Hf O O O Hf Hf Hf O O O O Hf O O Hf O O Hf Hf O O O O O O O O Hf O Hf O O O O Hf O O O Hf Hf O Hf O O Hf O Th Th O Th O Ra O O O O O O O O O Ra Th Ra O Ra", "tags": "01011100010100111110101100111011011000000010000101000001101110110101001122121222111121212111222212121112122211222112112212211112111212212221121211111111111111111111", "positions_angstrom": [[4.548, 9.423, 6.278], [9.842, 3.553, 9.33], [1.286, 8.733, 8.887], [0.605, 2.623, 9.688], [5.753, 0.901, 14.574], [3.157, 1.345, 10.61], [8.358, 1.677, 8.448], [8.595, 7.397, 7.742], [8.01, 4.345, 7.554], [4.126, 5.507, 10.096], [7.079, 8.586, 5.789], [0.515, 1.575, 10.926], [4.397, 6.359, 8.665], [4.321, 5.8, 7.169], [6.267, 1.113, 11.399], [1.79, 0.545, 11.121], [9.157, 8.939, 9.938], [3.43, 5.823, 13.603], [9.102, 5.906, 11.804], [0.946, 1.65, 8.43], [9.352, 7.462, 9.206], [2.76, 8.645, 8.2], [6.072, 1.332, 9.779], [5.898, 2.458, 14.067], [8.089, 6.135, 5.562], [7.242, 4.876, 6.209], [2.723, 5.843, 10.885], [3.374, 2.696, 9.726], [6.062, 2.371, 12.376], [6.336, 0.711, 5.306], [4.985, 6.355, 11.234], [10.309, 6.918, 12.336], [6.229, 2.314, 7.346], [5.208, 10.468, 11.812], [7.399, 2.865, 14.589], [0.662, 1.818, 6.82], [0.393, 9.435, 6.213], [3.767, 2.085, 8.28], [6.037, 2.273, 5.748], [2.039, 2.406, 6.244], [8.977, 3.139, 8.017], [6.831, 1.205, 8.346], [9.978, 8.085, 13.393], [0.237, 0.528, 5.914], [6.647, 10.227, 7.725], [4.456, 2.57, 5.607], [3.451, 2.866, 6.863], [8.173, 9.371, 11.162], [1.895, 8.942, 5.771], [3.509, 6.516, 12.204], [9.952, 2.892, 6.735], [6.951, 3.549, 5.237], [3.434, 4.455, 7.145], [9.718, 8.455, 5.619], [8.378, 7.651, 6.154], [4.43, 3.916, 10.024], [1.958, 3.498, 9.815], [3.227, 8.516, 6.626], [8.936, 9.093, 12.584], [9.527, 4.394, 12.057], [3.401, 8.12, 12.158], [3.613, 6.975, 6.298], [7.794, 6.208, 12.774], [6.813, 8.579, 10.817], [6.135, 9.835, 6.228], [8.825, 6.326, 10.237], [0.512, 7.299, 9.064], [7.119, 5.909, 15.461], [0.296, 9.447, 7.826], [5.799, 5.492, 6.603], [7.477, 6.878, 14.25], [1.652, 9.654, 10.207], [1.486, 0.09, 23.234], [5.321, 8.844, 22.754], [9.183, 7.097, 21.013], [0.118, 0.094, 24.706], [4.186, 0.144, 20.584], [9.323, 1.84, 24.334], [1.485, 7.09, 23.232], [9.323, 8.838, 24.336], [1.218, 8.552, 18.931], [3.523, 5.295, 20.021], [4.063, 2.666, 19.488], [4.017, 8.05, 19.538], [5.366, 7.093, 24.712], [10.489, 8.844, 20.569], [8.178, 0.09, 24.762], [5.398, 5.319, 20.589], [2.598, 1.84, 22.95], [10.186, 5.258, 20.587], [1.322, 3.579, 21.096], [0.689, 5.124, 14.72], [0.118, 7.093, 24.707], [8.178, 3.59, 24.761], [4.07, 8.838, 24.338], [6.734, 7.09, 23.239], [9.703, 3.503, 16.337], [0.07, 5.346, 22.749], [0.957, 0.426, 14.37], [7.846, 1.84, 22.95], [6.257, 5.834, 18.855], [9.226, 0.12, 20.383], [0.41, 2.126, 17.106], [1.485, 3.59, 23.233], [8.013, 10.442, 18.677], [8.177, 7.089, 24.763], [5.366, 0.092, 24.711], [7.847, 5.341, 22.949], [1.046, 5.294, 19.073], [5.493, 1.714, 20.559], [7.848, 8.839, 22.95], [5.366, 3.592, 24.713], [4.07, 5.339, 24.339], [1.281, 7.102, 21.069], [6.557, 8.833, 19.036], [4.071, 1.839, 24.339], [10.341, 1.771, 20.668], [9.115, 8.593, 18.863], [0.071, 8.844, 22.75], [5.32, 5.345, 22.755], [1.162, 0.033, 21.099], [0.118, 3.591, 24.705], [2.925, 3.591, 24.761], [2.748, 6.568, 17.25], [2.12, 3.405, 17.252], [2.366, 3.667, 19.336], [6.305, 3.612, 21.04], [6.735, 0.089, 23.239], [6.56, 1.36, 18.89], [9.596, 1.012, 14.192], [9.28, 3.467, 20.515], [2.926, 0.09, 24.761], [7.841, 7.17, 19.538], [0.07, 1.845, 22.748], [2.599, 8.84, 22.946], [6.652, 0.059, 21.172], [9.322, 5.34, 24.335], [6.734, 3.59, 23.239], [5.319, 1.845, 22.755], [2.407, 6.928, 19.245], [1.157, 0.4, 16.361], [2.925, 7.09, 24.76], [5.347, 9.035, 20.684], [2.598, 5.34, 22.948], [7.593, 10.285, 14.644], [2.648, 4.349, 15.19], [9.27, 1.386, 17.981], [4.7, 8.827, 10.625], [8.957, 5.685, 18.848], [5.308, 7.404, 16.781], [0.586, 8.892, 14.186], [6.368, 7.092, 21.117], [8.99, 7.558, 14.599], [1.114, 1.972, 19.062], [1.962, 0.238, 12.652], [6.537, 8.212, 14.233], [4.671, 3.348, 14.604], [7.776, 0.443, 11.486], [7.723, 9.883, 16.688], [7.415, 3.592, 17.574], [9.642, 3.479, 14.108], [2.868, 10.496, 18.488], [1.286, 2.483, 14.638], [10.474, 6.941, 16.829]]}, "structure_after_r2SCAN": {"cell_angstrom": [10.5, 10.5, 30.0], "elements": "O O Si Si O O O O O Si O O O Si Si Si O O Si O Si O O Si O Si O Si O O O O O O O Si Si O Si O Si Si Si O O O Si Si O Si O O O O Si O O Si O O O O O O Si O O O O O Si O Hf O O O O Hf Hf Hf O O O O O Hf O Hf O Hf O O O O Hf Hf O O Hf O O O Hf Hf Hf O O O O Hf O O Hf O O Hf Hf O O O O O O O O Hf O Hf O O O O Hf O O O Hf Hf O Hf O O Hf O Th Th O Th O Ra O O O O O O O O O Ra Th Ra O Ra", "tags": "01011100010100111110101100111011011000000010000101000001101110110101001122121222111121212111222212121112122211222112112212211112111212212221121211111111111111111111", "positions_angstrom": [[4.548, 9.423, 6.278], [9.866, 3.528, 9.308], [1.286, 8.733, 8.887], [0.62, 2.611, 9.721], [5.978, 0.501, 14.447], [3.218, 1.366, 10.567], [8.358, 1.677, 8.448], [8.595, 7.397, 7.742], [8.01, 4.345, 7.554], [4.205, 5.505, 10.106], [7.079, 8.586, 5.789], [0.608, 1.54, 10.959], [4.397, 6.359, 8.665], [4.321, 5.8, 7.169], [6.36, 1.048, 11.404], [1.901, 0.529, 11.081], [9.092, 8.813, 9.901], [3.625, 5.292, 13.584], [9.222, 5.577, 11.658], [0.946, 1.65, 8.43], [9.353, 7.351, 9.203], [2.76, 8.645, 8.2], [6.133, 1.364, 9.799], [6.128, 2.107, 14.132], [8.089, 6.135, 5.562], [7.242, 4.876, 6.209], [2.833, 5.886, 10.926], [3.393, 2.722, 9.715], [6.245, 2.267, 12.436], [6.336, 0.711, 5.306], [5.115, 6.193, 11.289], [10.407, 6.641, 12.094], [6.229, 2.314, 7.346], [5.219, 10.482, 11.79], [7.64, 2.416, 14.653], [0.662, 1.818, 6.82], [0.393, 9.435, 6.213], [3.767, 2.085, 8.28], [6.037, 2.273, 5.748], [2.039, 2.406, 6.244], [8.977, 3.139, 8.017], [6.831, 1.205, 8.346], [10.114, 7.812, 13.148], [0.237, 0.528, 5.914], [6.647, 10.227, 7.725], [4.456, 2.57, 5.607], [3.451, 2.866, 6.863], [8.125, 9.204, 11.144], [1.895, 8.942, 5.771], [3.692, 6.234, 12.358], [9.952, 2.892, 6.735], [6.951, 3.549, 5.237], [3.434, 4.455, 7.145], [9.718, 8.455, 5.619], [8.378, 7.651, 6.154], [4.471, 3.914, 9.977], [1.97, 3.506, 9.811], [3.227, 8.516, 6.626], [8.955, 8.826, 12.493], [9.664, 4.074, 11.901], [3.633, 7.825, 12.593], [3.613, 6.975, 6.298], [7.963, 5.896, 12.664], [6.725, 8.477, 10.837], [6.135, 9.835, 6.228], [8.856, 6.111, 10.115], [0.512, 7.299, 9.064], [7.659, 5.492, 15.377], [0.296, 9.447, 7.826], [5.799, 5.492, 6.603], [7.768, 6.522, 14.172], [1.675, 9.644, 10.18], [1.635, -0.89, 23.076], [5.47, 7.865, 22.597], [9.337, 6.163, 20.903], [0.267, -0.886, 24.549], [4.328, -0.821, 20.423], [9.472, 0.86, 24.176], [1.635, 6.11, 23.075], [9.472, 7.859, 24.179], [1.328, 7.562, 18.716], [3.653, 4.336, 19.827], [4.148, 1.659, 19.366], [4.136, 7.105, 19.303], [5.515, 6.113, 24.555], [10.65, 7.899, 20.375], [8.327, -0.89, 24.605], [5.513, 4.357, 20.432], [2.747, 0.86, 22.792], [10.33, 4.313, 20.423], [1.47, 2.594, 20.943], [0.802, 4.626, 14.621], [0.268, 6.113, 24.55], [8.327, 2.611, 24.603], [4.22, 7.859, 24.18], [6.884, 6.111, 23.081], [9.938, 2.902, 16.29], [0.22, 4.366, 22.592], [1.205, 0.004, 14.194], [7.995, 0.861, 22.793], [6.38, 4.916, 18.735], [9.415, -0.747, 20.104], [0.474, 1.336, 16.93], [1.635, 2.611, 23.076], [8.093, 9.507, 18.514], [8.326, 6.11, 24.606], [5.516, -0.888, 24.554], [7.996, 4.362, 22.792], [1.172, 4.351, 18.908], [5.626, 0.742, 20.405], [7.998, 7.86, 22.793], [5.516, 2.612, 24.555], [4.219, 4.36, 24.181], [1.454, 6.151, 20.89], [6.685, 7.884, 18.935], [4.22, 0.859, 24.182], [10.522, 0.849, 20.546], [9.219, 7.653, 18.738], [0.221, 7.865, 22.593], [5.469, 4.365, 22.598], [1.311, -0.937, 20.927], [0.267, 2.612, 24.548], [3.075, 2.611, 24.603], [2.921, 5.507, 17.01], [2.289, 2.517, 17.12], [2.501, 2.714, 19.161], [6.424, 2.651, 20.862], [6.884, -0.89, 23.082], [6.703, 0.45, 18.746], [9.804, 0.509, 14.234], [9.428, 2.505, 20.323], [3.075, -0.89, 24.604], [7.966, 6.232, 19.459], [0.22, 0.865, 22.59], [2.748, 7.861, 22.789], [6.796, -0.925, 21.006], [9.471, 4.36, 24.178], [6.884, 2.611, 23.081], [5.469, 0.866, 22.597], [2.531, 5.968, 19.032], [1.494, -0.215, 16.106], [3.074, 6.11, 24.602], [5.436, 8.065, 20.529], [2.747, 4.361, 22.791], [7.782, 9.806, 14.759], [2.796, 3.841, 15.281], [9.284, 0.352, 17.443], [4.574, 8.728, 10.919], [9.076, 4.748, 18.771], [5.548, 6.69, 16.69], [0.876, 8.562, 13.688], [6.486, 6.118, 20.991], [9.248, 7.318, 14.446], [1.125, 1.074, 18.842], [2.321, 0.023, 12.503], [6.719, 7.753, 14.174], [4.945, 2.964, 14.799], [7.823, 0.291, 11.431], [7.537, 8.881, 16.623], [7.597, 2.76, 17.581], [9.848, 3.047, 14.044], [2.962, 9.612, 18.311], [1.461, 2.039, 14.412], [10.37, 6.036, 16.715]]}, "run_times": ["melt and quench of 2 cells with the learned potential PET-MAD, 64 runs (164 atoms): 2,146 to 8,077 s each on 4 vCPUs (AMD EPYC, Intel Xeon).", "r²SCAN relaxation, 128 runs (164 atoms): 296 to 2,464 s each on 16 vCPUs (AMD EPYC, Intel Xeon).", "HSE06 single point, 4 runs (164 atoms): 992 to 1,272 s each on 16 vCPUs (Intel Xeon)."]}